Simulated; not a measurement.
{"material": "amorphous SiO₂/largely crystalline HfO₂ with an oxide layer of 50% Ga and 50% Ta", "family": "dipole layers between amorphous silica and largely crystalline hafnia", "design": {"dopant": "Ta", "codopant": "Ga", "share": 50}, "added_cations_1e14_per_cm2": {"Ga": 3.63, "Ta": 3.63}, "method": "Learned potentials made this structure. NEP89 quenched the two films, and PET-MAD relaxed them, and then, with every mass set to 25 u, melted the middle of the stack at 5000 K, held it at 3200 K for 4.5 ps, cooled it to 1400 K in 9 ps and then to 100 K, and relaxed it. r²SCAN at 500 eV (PAW, Γ point, dipole correction) then relaxed it for up to 12 steps, towards 0.12 eV/Å. Atoms tagged 0 stayed where the potentials put them, and those tagged 2 moved as one body. The undoped stacks' and crystalline oxides' values were calculated beforehand in the DFT code, with the same PAW files. A threshold shift is the vacuum step of a blank, which is the same stack with a layer of HfO₂, less this stack's.", "check_against_measurements": "This method missed its check: for six elements, differences between mean shifts were 0.32 V off, where 0.25 was allowed and predicting no change gives 0.44. That supports a large change's direction, and not its size. The other quantities are unchecked. No measured shift was compared for Ga.", "limits": "There is no silicon channel, gate metal or fixed charge, and the layer was put at the interface by hand. The potentials have no explicit long-range electrostatics. PET-MAD's energies favour large dipoles more than r²SCAN's do, so it probably exaggerates differences between layers. The slab's free faces can set its gap. The melt's height is fixed by an assumed volume for each oxide, which the added thickness mostly repeats.", "note": "This is one small glass. Its step scatters from glass to glass by 0.6 to 1.2 V, depending on the layer, so only the mean of many is a prediction. A state's shares are as the DFT code divides it among the atoms, and another division would give other shares.", "zero_of_the_shifts": "The blank only adds HfO₂ to HfO₂, which should shift nothing, yet its vacuum step lies 0.26 ± 0.05 V from that of the stack with no layer, for an unknown cause. So the zero of these shifts is unsure by about that much, and those from the blank were mostly more negative than the measured ones.", "threshold_shift_of_all_cells_V": {"mean": 0.022, "standard_error": 0.058, "cells": 127, "mean_from_the_stack_with_no_layer": 0.29}, "r2SCAN": {"vacuum_step_hafnia_less_silica_eV": -1.721, "slab_gap_eV": 3.754, "highest_filled_state_shares": {"O": 0.95, "Si": 0.0, "Hf": 0.05, "Ta": 0.0, "Ga": 0.0}, "lowest_empty_state_shares": {"O": 0.37, "Si": 0.01, "Hf": 0.08, "Ta": 0.53, "Ga": 0.01}, "threshold_shift_V": -0.223, "largest_force_left_eV_per_angstrom": 0.056, "dopants": {"Ga": {"effective_coordination_number": 4.02, "oxygen_bond_angstrom": 1.858, "share_of_its_oxygens_on_Si": 0.4, "share_of_its_oxygens_on_Hf": 0.4}, "Ta": {"effective_coordination_number": 4.71, "oxygen_bond_angstrom": 1.909, "share_of_its_oxygens_on_Si": 0.39, "share_of_its_oxygens_on_Hf": 0.39}}, "Si_O_Si_bridges": 40, "oxygens_on_one_Si": 16, "O_O_bonds": 0}, "structure_from_the_learned_potentials": {"cell_angstrom": [10.5, 10.5, 29.0], "elements": "O O O O O Si Si O Si Si Si Si O O O O O O Si O O O Si O Si Si O Si Si O O O O O O Si O O O O Si O O O O Si Si Si O O O Si Si Si O O O O O O O Si O O O Si O O Si Si O O Hf Hf O Hf Hf O Hf O O O O O Hf O O O O Hf O O Hf Hf Hf Hf Hf O Hf O O Hf Hf O O O O O O O O Hf O O Hf O Hf O O O O O Hf O O Hf O O O O O Hf O O O O Hf O Hf O O O Hf O Ta Ta O O O Ta O O O Ga Ga O O O O O O O Ga Ta O O Ga O", "tags": "111000101010110100111100010011000101110011101011010100111101110001110000212121122211121111122121111122212111222222222221211111122122211121121222111111111111111111111111", "positions_angstrom": [[7.266, 0.688, 9.41], [1.236, 7.938, 9.504], [0.271, 2.425, 12.324], [3.056, 2.138, 5.191], [9.836, 2.84, 7.484], [6.588, 8.017, 8.44], [10.095, 9.697, 11.746], [6.633, 6.939, 7.236], [2.808, 8.23, 9.234], [5.746, 5.693, 6.748], [9.863, 6.542, 14.566], [9.728, 3.36, 5.929], [9.201, 9.775, 10.416], [7.546, 0.662, 14.774], [7.892, 8.933, 8.286], [0.934, 0.049, 11.482], [4.562, 0.267, 6.358], [6.863, 2.815, 7.424], [5.09, 7.417, 11.093], [0.797, 5.893, 11.18], [7.396, 2.036, 11.719], [6.23, 7.399, 9.912], [1.737, 2.535, 6.025], [1.404, 1.349, 7.101], [3.181, 6.99, 6.604], [0.407, 6.549, 9.704], [0.522, 5.616, 8.433], [4.098, 9.515, 7.225], [10.309, 2.505, 13.885], [3.117, 0.8, 13.514], [2.936, 9.624, 8.376], [5.341, 8.984, 8.114], [10.031, 4.957, 6.054], [9.191, 6.224, 13.079], [1.696, 6.51, 6.203], [1.006, 1.617, 11.108], [3.747, 8.183, 10.546], [7.494, 8.386, 14.648], [3.284, 7.019, 8.238], [5.412, 4.876, 8.11], [4.279, 4.85, 12.7], [0.411, 1.825, 9.621], [4.755, 9.414, 14.737], [1.871, 3.975, 6.793], [4.64, 3.444, 12.019], [6.883, 3.196, 5.829], [9.995, 6.733, 11.785], [1.85, 4.878, 14.433], [3.531, 8.483, 6.102], [0.91, 6.135, 14.357], [0.426, 2.668, 5.069], [5.898, 7.203, 17.29], [5.512, 3.273, 8.224], [0.095, 1.511, 8.056], [9.36, 6.85, 10.249], [0.886, 0.484, 17.711], [9.256, 10.268, 13.003], [0.032, 8.211, 12.147], [6.562, 4.777, 5.7], [5.706, 2.749, 9.72], [8.788, 3.044, 14.001], [8.482, 10.202, 9.051], [9.449, 0.382, 7.958], [4.343, 6.039, 6.024], [8.344, 2.953, 5.221], [6.49, 1.55, 10.502], [4.61, 5.932, 11.568], [5.691, 8.075, 12.42], [0.892, 5.282, 6.894], [4.426, 1.811, 5.982], [4.299, 2.592, 7.405], [5.72, 2.302, 5.134], [7.341, 1.927, 23.501], [0.276, 0.115, 19.596], [2.088, 0.784, 23.92], [0.33, 7.253, 19.873], [3.841, 1.934, 23.501], [5.498, 9.685, 20.245], [7.653, 1.038, 16.787], [2.086, 6.037, 23.928], [0.338, 3.187, 21.922], [9.088, 8.477, 23.87], [5.98, 7.203, 19.93], [8.91, 2.531, 16.792], [4.038, 3.428, 19.641], [5.593, 0.783, 23.924], [3.396, 2.593, 15.594], [6.537, 8.612, 17.742], [7.436, 3.748, 18.512], [7.673, 2.399, 19.95], [5.6, 2.048, 19.968], [0.336, 5.712, 22.114], [3.836, 7.187, 23.498], [4.932, 0.54, 18.709], [9.089, 9.845, 22.392], [7.278, 5.604, 19.639], [7.346, 8.821, 19.665], [5.618, 4.623, 20.326], [1.417, 1.88, 16.369], [6.952, 5.982, 17.559], [9.086, 6.035, 23.931], [0.338, 1.93, 23.501], [5.59, 9.848, 22.396], [6.473, 3.431, 15.787], [5.588, 6.039, 23.928], [2.054, 8.034, 16.281], [3.42, 1.79, 18.715], [8.881, 4.372, 20.364], [7.341, 0.462, 22.103], [5.588, 3.225, 23.876], [9.089, 3.222, 23.884], [2.088, 9.851, 22.392], [2.085, 8.478, 23.864], [0.338, 8.438, 21.911], [7.339, 7.184, 23.5], [0.338, 0.465, 22.106], [9.088, 4.594, 22.409], [7.348, 3.185, 21.922], [5.585, 8.48, 23.87], [1.962, 10.101, 20.386], [3.839, 8.439, 21.912], [1.015, 3.206, 17.739], [0.361, 3.766, 19.501], [2.917, 5.208, 15.686], [0.926, 3.538, 14.692], [8.055, 4.275, 16.592], [3.616, 9.42, 18.428], [7.343, 8.434, 21.914], [3.837, 5.711, 22.115], [2.196, 4.144, 20.248], [3.842, 0.465, 22.108], [5.588, 4.599, 22.406], [2.09, 3.225, 23.876], [5.49, 0.917, 16.725], [9.072, 9.758, 20.308], [7.262, 0.622, 18.767], [0.337, 7.186, 23.498], [5.267, 7.04, 15.739], [4.016, 7.992, 19.818], [9.087, 0.778, 23.922], [9.693, 1.929, 19.699], [7.34, 5.711, 22.114], [2.086, 4.598, 22.405], [3.84, 3.187, 21.919], [4.29, 0.602, 15.11], [8.859, 9.591, 14.782], [5.029, 4.935, 14.135], [0.496, 8.73, 18.62], [0.14, 5.605, 18.862], [4.063, 1.68, 12.169], [5.393, 1.788, 13.836], [5.242, 0.657, 11.148], [2.696, 4.728, 13.083], [3.352, 6.899, 16.404], [5.798, 8.042, 14.191], [0.137, 1.244, 14.876], [2.309, 7.094, 20.034], [8.598, 7.185, 19.735], [4.495, 4.161, 17.672], [2.571, 2.001, 11.059], [9.1, 5.655, 15.65], [8.905, 10.048, 16.625], [1.968, 9.409, 17.444], [4.63, 3.941, 15.853], [4.396, 6.891, 17.969], [2.762, 0.266, 16.168], [7.293, 2.013, 13.524], [10.024, 8.109, 14.906]]}, "structure_after_r2SCAN": {"cell_angstrom": [10.5, 10.5, 29.0], "elements": "O O O O O Si Si O Si Si Si Si O O O O O O Si O O O Si O Si Si O Si Si O O O O O O Si O O O O Si O O O O Si Si Si O O O Si Si Si O O O O O O O Si O O O Si O O Si Si O O Hf Hf O Hf Hf O Hf O O O O O Hf O O O O Hf O O Hf Hf Hf Hf Hf O Hf O O Hf Hf O O O O O O O O Hf O O Hf O Hf O O O O O Hf O O Hf O O O O O Hf O O O O Hf O Hf O O O Hf O Ta Ta O O O Ta O O O Ga Ga O O O O O O O Ga Ta O O Ga O", "tags": "111000101010110100111100010011000101110011101011010100111101110001110000212121122211121111122121111122212111222222222221211111122122211121121222111111111111111111111111", "positions_angstrom": [[7.235, 0.691, 9.359], [1.229, 7.939, 9.496], [0.367, 2.547, 12.296], [3.056, 2.138, 5.191], [9.836, 2.84, 7.484], [6.588, 8.017, 8.44], [10.084, 9.794, 11.757], [6.633, 6.939, 7.236], [2.795, 8.236, 9.223], [5.746, 5.693, 6.748], [9.825, 6.7, 14.506], [9.728, 3.36, 5.929], [9.174, 9.853, 10.434], [7.567, 0.83, 14.767], [7.892, 8.933, 8.286], [0.934, 0.13, 11.503], [4.562, 0.267, 6.358], [6.863, 2.815, 7.424], [5.08, 7.519, 11.075], [0.719, 5.934, 11.186], [7.464, 2.069, 11.641], [6.248, 7.46, 9.932], [1.737, 2.535, 6.025], [1.404, 1.349, 7.101], [3.181, 6.99, 6.604], [0.376, 6.566, 9.69], [0.522, 5.616, 8.433], [4.098, 9.515, 7.225], [10.369, 2.684, 13.843], [3.13, 1.046, 13.515], [2.936, 9.624, 8.376], [5.341, 8.984, 8.114], [10.031, 4.957, 6.054], [9.094, 6.379, 13.048], [1.696, 6.51, 6.203], [1.051, 1.687, 11.09], [3.735, 8.265, 10.529], [7.414, 8.523, 14.661], [3.284, 7.019, 8.238], [5.412, 4.876, 8.11], [4.276, 5.011, 12.65], [0.416, 1.855, 9.612], [4.768, 9.644, 14.754], [1.871, 3.975, 6.793], [4.637, 3.583, 12.02], [6.883, 3.196, 5.829], [9.938, 6.83, 11.75], [1.834, 5.129, 14.354], [3.531, 8.483, 6.102], [0.871, 6.358, 14.193], [0.426, 2.668, 5.069], [5.845, 7.518, 17.301], [5.512, 3.273, 8.224], [0.095, 1.511, 8.056], [9.332, 6.925, 10.203], [0.883, 0.853, 17.69], [9.261, 10.375, 13.024], [0.006, 8.294, 12.119], [6.562, 4.777, 5.7], [5.687, 2.754, 9.725], [8.832, 3.171, 13.881], [8.469, 10.211, 9.042], [9.449, 0.382, 7.958], [4.343, 6.039, 6.024], [8.344, 2.953, 5.221], [6.506, 1.557, 10.475], [4.601, 6.027, 11.471], [5.63, 8.187, 12.419], [0.892, 5.282, 6.894], [4.426, 1.811, 5.982], [4.299, 2.592, 7.405], [5.72, 2.302, 5.134], [7.334, 2.339, 23.478], [0.272, 0.506, 19.572], [2.081, 1.196, 23.897], [0.312, 7.642, 19.869], [3.833, 2.346, 23.478], [5.48, 10.067, 20.232], [7.658, 1.211, 16.777], [2.078, 6.45, 23.905], [0.33, 3.599, 21.899], [9.081, 8.889, 23.847], [5.98, 7.583, 19.92], [8.822, 2.764, 16.757], [4.035, 3.806, 19.615], [5.585, 1.196, 23.901], [3.481, 2.902, 15.559], [6.48, 8.944, 17.714], [7.44, 4.102, 18.524], [7.662, 2.75, 19.95], [5.59, 2.418, 19.93], [0.328, 6.125, 22.091], [3.828, 7.6, 23.475], [4.902, 0.901, 18.686], [9.081, 10.257, 22.368], [7.279, 5.984, 19.625], [7.337, 9.204, 19.637], [5.611, 5.006, 20.302], [1.465, 2.222, 16.359], [6.931, 6.324, 17.554], [9.078, 6.448, 23.908], [0.33, 2.342, 23.478], [5.582, 10.26, 22.372], [6.418, 3.775, 15.772], [5.58, 6.452, 23.904], [2.003, 8.341, 16.309], [3.422, 2.189, 18.637], [8.886, 4.777, 20.345], [7.333, 0.874, 22.08], [5.58, 3.638, 23.852], [9.082, 3.634, 23.86], [2.08, 10.263, 22.369], [2.077, 8.891, 23.841], [0.33, 8.851, 21.888], [7.331, 7.596, 23.477], [0.33, 0.878, 22.082], [9.08, 5.006, 22.386], [7.34, 3.597, 21.899], [5.577, 8.892, 23.847], [1.964, 10.546, 20.365], [3.831, 8.852, 21.889], [0.961, 3.57, 17.69], [0.358, 4.159, 19.46], [2.851, 5.519, 15.624], [0.937, 3.784, 14.64], [8.013, 4.528, 16.608], [3.596, 9.784, 18.426], [7.335, 8.846, 21.891], [3.83, 6.124, 22.092], [2.19, 4.515, 20.211], [3.834, 0.878, 22.085], [5.581, 5.012, 22.383], [2.082, 3.637, 23.852], [5.511, 1.183, 16.713], [9.068, 10.148, 20.288], [7.253, 0.932, 18.779], [0.329, 7.598, 23.474], [5.184, 7.248, 15.768], [4.01, 8.369, 19.819], [9.079, 1.191, 23.898], [9.676, 2.317, 19.68], [7.332, 6.124, 22.091], [2.078, 5.01, 22.381], [3.832, 3.599, 21.896], [4.327, 0.851, 15.092], [8.8, 9.703, 14.792], [5.017, 5.236, 14.067], [0.492, 9.112, 18.619], [0.159, 6.0, 18.848], [4.11, 1.806, 12.131], [5.468, 1.914, 13.776], [5.28, 0.692, 11.178], [2.696, 4.913, 13.03], [3.27, 7.178, 16.447], [5.712, 8.197, 14.185], [0.216, 1.49, 14.894], [2.287, 7.498, 20.059], [8.588, 7.576, 19.717], [4.443, 4.572, 17.656], [2.62, 2.045, 10.99], [9.138, 5.808, 15.63], [8.89, 10.203, 16.626], [1.951, 9.757, 17.426], [4.607, 4.331, 15.835], [4.345, 7.246, 17.998], [2.789, 0.577, 16.165], [7.368, 2.109, 13.439], [9.983, 8.252, 14.902]]}, "run_times": ["melt and quench of 2 cells with the learned potential PET-MAD, 64 runs (168 atoms): 1,980 to 5,431 s each on 4 vCPUs (AMD EPYC, Intel Xeon).", "r²SCAN relaxation, 128 runs (168 atoms): 87 to 1,129 s each on 16 vCPUs (AMD EPYC, Intel Xeon).", "HSE06 single point, 4 runs (168 atoms): 411 to 964 s each on 16 vCPUs (AMD EPYC, Intel Xeon)."]}